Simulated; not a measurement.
{"formula": "CuNpO4", "space_group": "P2_1/c", "property": "magnetic ground state among collinear orders", "method": {"name": "r²SCAN+U (U = 3 eV on Cu)", "program": "dft", "known_error": "It can choose the wrong order, or give one to a crystal that really has none, and on three antiferromagnets of divalent Cu in our tests, r²SCAN with a U made the strongest coupling 1.3 to 1.9 times the measured one."}, "notes": ["The moments are spins alone, and a site's is that within a sphere whose radius is about 0.4 of its atom's shortest bond.", "A label such as O2 counts that element's sites, in the structure's order.", "The values with spin–orbit coupling rest on a further run, with no atom moved and the spins started along c. All the others leave it out. A small change in an actinide's spin doesn't show that the coupling matters little.", "A partly filled 5f shell has several states in r²SCAN, and a calculation can end in one that is up to 0.1 eV per atom above the lowest, with another gap and another ranking of the magnetic orders.", "The moments on neptunium are the spins alone, without the orbital moment, which opposes the spin and is usually as large or larger. The real moments on neptunium, and their order, may be quite different, or they may vanish.", "r²SCAN puts the filled 5f levels of neptunium too high and the empty ones too low, so the real gap may be much wider than r²SCAN's, as it was by 1.5 to 2 eV in our tests of three dioxides.", "With spin–orbit coupling a gap in r²SCAN+U is usually too narrow, so it needn't be nearer the real one than the gap without."], "caution": "Some of these results are doubtful; see the notes after them.", "structure": {"cell": {"a": 5.448, "b": 4.968, "c": 6.161, "beta": 111.99}, "sites": [["Cu", "2a", 0, 0, 0], ["Np", "2d", 0.5, 0, 0.5], ["O", "4e", 0.1877, 0.202, 0.42], ["O", "4e", 0.331, 0.6827, 0.6611]], "relaxed_in": "r²SCAN+U (U = 3 eV on Cu)", "starting_structure": "a calculated one, made by putting other elements into a structure from the Materials Project or the Crystallography Open Database and relaxing it with the learned potential PET-OMat"}, "values": {"magnetic_order": "antiferromagnetic", "kind_of_order_is_decided_in_this_method": true, "net_moment_μB_per_formula_unit": 0.0, "site_moments_μB": {"Cu": [0.68, -0.68], "Np": [0.97, -0.97], "O2": [0.07, -0.07]}, "with_spin_orbit": {"sizes_of_spin_moments_μB": {"Cu": 0.68, "Np": 0.89}}, "without_it_on_the_same_k_points": {"sizes_of_spin_moments_μB": {"Cu": 0.68, "Np": 0.97}}, "list_of_orders": [{"order": "the ground state's order (spins opposed in all of the Cu–Np pairs at 3.26 Å, none at 3.69 Å and all of the Cu–Cu pairs at 3.96 Å)", "energy_meV_per_magnetic_atom": -2.2}, {"order": "spins opposed in half of the Cu–Np pairs at 3.26 Å, none at 3.69 Å and half of the Cu–Cu pairs at 3.96 Å", "energy_meV_per_magnetic_atom": -0.9}, {"order": "parallel spins", "energy_meV_per_magnetic_atom": 0}, {"order": "spins opposed in none of the Cu–Np pairs at 3.26 Å, all at 3.69 Å and all of the Cu–Cu pairs at 3.96 Å", "energy_meV_per_magnetic_atom": 22}, {"order": "Cu opposed to Np (spins opposed in all of the Cu–Np pairs at 3.26 Å, all at 3.69 Å and none of the Cu–Cu pairs at 3.96 Å)", "energy_meV_per_magnetic_atom": 25}]}, "ground_state": {"method": "r²SCAN+U", "program": "dft", "energy_above_hull_meV_per_atom": 0}, "notes_on_the_results": {"notes": ["By their coarse meshes of k-points, the list's energies can be several meV off.", "Spins are opposed in all of the Cu–Np pairs at 3.26 Å and in none at 3.69 Å. The spins form alternating (001) layers, 2.9 Å apart. The pairs that O bridges at over 140° are Cu–O–Np at 3.69 Å (148°), all parallel.", "This is the lowest state found from 21 collinear starts. The list's distances and energies, per Cu or Np atom, are from rougher runs with fewer k-points, on the structure relaxed from parallel spins. With the two compared states relaxed and with the full k-points, this state lies 2.3 meV per Cu or Np atom below parallel spins. The list leaves out further states, from +1.0 up.", "The electrons with a U may settle in several states, and this is the lowest that a search found in this cell."]}}